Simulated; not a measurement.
{"formula": "Na2PbTeSe", "space_group": "Cmcm", "property": "electric field gradients and quadrupole couplings", "method": {"name": "r²SCAN+rVV10", "program": "dft", "known_error": "In our tests on 74 crystals, 83 quadrupole couplings of various elements lay typically 10% from the measured ones, and within 25% four times in five, though small ones can be far off."}, "notes": ["The gradients are for atoms at rest. Vzz is the tensor's principal value of largest size. A coupling is the size of eQVzz/h, for the isotope's tabulated quadrupole moment Q (Stone, IAEA, INDC(NDS)-0833, 2021).", "Spin–orbit coupling is left out, which can move the gradients at and beside Pb and Te. In our tests it moved some heavy elements' by next to nothing, and Bi's in Bi₂Se₃ by over half.", "We haven't compared a gradient at Pb with measurement, so the known error doesn't cover it.", "The remaining notes are on the crystal's structure and ground state.", "Without spin–orbit coupling, the gap in r²SCAN+rVV10 of a compound of Pb, Bi or Po can be far wider than the real one, as it is in PbTe and Bi₂Te₃.", "With spin–orbit coupling a gap in r²SCAN+rVV10 is usually too narrow, so it needn't be nearer the real one than the gap without."], "values": {"sites": {"Na": {"Vzz_1e21_V_per_m2": -0.63, "asymmetry": 0.24, "Vzz_axis": "towards a neighbouring Se", "isotope": "23Na", "quadrupole_coupling_size_MHz": 1.6, "highest_NQR_line_MHz": 0.806}, "Pb": {"Vzz_1e21_V_per_m2": -5.15, "asymmetry": 0.54}, "Te": {"Vzz_1e21_V_per_m2": 26.0, "asymmetry": 0.48}, "Se": {"Vzz_1e21_V_per_m2": -13.0, "asymmetry": 0.52}}}, "structure": {"cell": {"a": 4.58, "b": 16.683, "c": 8.4}, "sites": [["Na", "8f", 0, 0.1678, 0.0144], ["Pb", "4c", 0, 0.5174, 0.25], ["Te", "4c", 0, 0.7014, 0.25], ["Se", "4a", 0, 0, 0]], "relaxed_in": "r²SCAN+rVV10", "starting_structure": "a calculated one from the Alexandria database"}, "ground_state": {"method": "r²SCAN+rVV10", "program": "dft", "energy_above_hull_meV_per_atom": 78, "magnetic_order": "none"}, "run_times": {"this_property": ["r²SCAN+rVV10 single point with electric field gradients (10 atoms, 144 k-points): 31 s on 4 vCPUs (Intel Xeon)."]}}